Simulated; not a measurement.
{"formula": "Sr5FeTi4O15", "space_group": "C2/m", "property": "altermagnetism and spin splitting", "method": {"name": "r²SCAN+U (U = 2.5 eV on Fe and 1.4 eV on Ti)", "program": "dft", "known_error": "Its classing of a given order agreed with a second analysis for all 137 antiferromagnets in our tests, so it is as sure as the calculated order and structure."}, "notes": ["In the calculated order, spins are opposed in all of the Fe–Fe pairs at 5.53 Å and in none at 6.76 Å. The real crystal's pattern can be another.", "The remaining notes are on the crystal's structure and ground state.", "In our tests on oxides, the gap in r²SCAN with a U missed measured ones by 0.5 eV on average, and was about as often too wide as too narrow.", "r²SCAN+U can choose the wrong magnetic order, or give one to a crystal that really has none."], "structure": {"cell": {"a": 16.477, "b": 5.535, "c": 6.76, "beta": 105.37}, "sites": [["Sr", "2a", 0, 0, 0], ["Sr", "4i", 0.1983, 0, 0.7963], ["Sr", "4i", 0.4014, 0, 0.5997], ["Fe", "2c", 0, 0, 0.5], ["Ti", "4i", 0.2012, 0, 0.296], ["Ti", "4i", 0.4018, 0, 0.1021], ["O", "2b", 0, 0.5, 0], ["O", "4f", 0.25, 0.25, 0.5], ["O", "4i", 0.0949, 0, 0.4053], ["O", "4i", 0.297, 0, 0.1944], ["O", "8j", 0.0518, 0.2528, 0.703], ["O", "8j", 0.1486, 0.2497, 0.1041]], "relaxed_in": "r²SCAN+U (U = 2.5 eV on Fe and 1.4 eV on Ti)", "starting_structure": "a calculated one from the Alexandria database"}, "values": {"is_altermagnet": false, "largest_spin_moment_within_a_sphere_μB": 3.33}, "ground_state": {"method": "r²SCAN+U", "program": "dft", "energy_above_hull_meV_per_atom": 17, "magnetic_order": "antiferromagnetic"}, "notes_on_the_results": {"notes": ["It isn't an altermagnet, since a translation takes one spin's atoms to the other's, which makes the two spins' bands the same at every k-point. None of the orders that were searched is one."]}}